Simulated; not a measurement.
{"formula": "ScMnRuSi2", "space_group": "I-4m2", "property": "band gap", "method": {"name": "HSE06, without phonons or spin–orbit coupling", "program": "dft", "known_error": "In our tests HSE06 closed several narrow gaps, of up to 0.3 eV, and an optical one of 0.75 eV. A zero can also be false where the real crystal has a lower symmetry."}, "notes": ["The remaining notes are on the crystal's structure and ground state.", "r²SCAN can give a metal moments that are too large, or that the real one lacks, and can choose the wrong order."], "values": {"band_gap_eV": 0.0}, "structure": {"cell": {"a": 3.88, "c": 10.178}, "sites": [["Sc", "2a", 0, 0, 0], ["Mn", "2c", 0, 0.5, 0.25], ["Ru", "2d", 0, 0.5, 0.75], ["Si", "4e", 0, 0, 0.3848]], "relaxed_in": "r²SCAN", "starting_structure": "a calculated one from the Alexandria database"}, "ground_state": {"method": "r²SCAN", "program": "dft", "energy_above_hull_meV_per_atom": 18, "band_gap_eV": 0.0, "magnetic_order": "ferromagnetic"}, "notes_on_the_results": {"notes": ["Neither spin has a gap at the Fermi level in HSE06."]}, "run_times": {"this_property": ["HSE06 single point with band energies (5 atoms, 243 k-points, bands at 11 k-points, spin-polarised): 34 s on 16 vCPUs (AMD EPYC).", "HSE06 single point (5 atoms, 243 k-points, spin-polarised): 19 s on 16 vCPUs (AMD EPYC).", "Together these used 14 vCPU-minutes."]}}